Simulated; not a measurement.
{"material": "amorphous Si₃N₄", "defect": "Ba in place of Si", "method": "These results are calculated by density functional theory, in the hybrid HSE06 unless a key names another functional. The film is modelled by 6 periodic cells, with no surface, which were chosen from 32 for a low energy, a wide gap and few dangling bonds. First learned NEP potentials quenched them from the melt at about 20 K/ps and a chosen density, with springs against gas molecules, and the learned PET-MAD-S 1.6 annealed those. r²SCAN then aged each by keeping whichever of over 100 local disturbances lowered it, and r²SCAN+rVV10 relaxed it to zero stress. Plain r²SCAN then relaxed its atoms once more. Each site is a random Si atom of a cell. The film only relaxes about the defect, and isn't melted or annealed with it, so an impurity that was there during growth may be bonded otherwise. Our plane-wave PAW DFT code relaxed each charge at fixed volume and spin, first in r²SCAN (500 eV) from distorted starts and from the neighbouring charges' structures, and then in HSE06 (450 eV) from the best of those, at Γ. Spin–orbit coupling and zero-point motion are left out. Charged cells have Kumagai and Oba's correction, and vertical levels that of Gake et al., both in our own code, with the film's dielectric constants from perturbation theory in r²SCAN, at Γ in one to three of its cells.", "known_error": "In our tests, mostly on vacancies, H and main-group guests in oxides and nitrides, a site's thermodynamic level in HSE06 moved by 0.05 eV in VASP at the same structures (root mean square), by 0.2 in a cell four times as large, and by 0.2 with 60% more starts, which moved a mean of six sites by 0.1. Most hardly moved, and a few by 1 eV or more. Those starts moved HSE06's vertical levels by 0.4 eV, and formation energies in both HSE06 and r²SCAN by 0.2, apart from two sites in Si₃N₄. Where we compared them, HSE06's gaps of such cells lay from about 1.5 eV under measured ones (SiO₂ and AlN) to about 1 over (Nb₂O₅), so whether a level near an edge is in a real film's gap isn't settled.", "check_against_measurements": "We found no measured level of an identified defect in an amorphous nitride. In HSE06, eleven vertical levels in amorphous oxides were 0.9 eV from measured absorption, photoemission and detrapping energies (root mean square), which misses our bar of 0.6, though an absorption also has the attraction that these leave out. The error in a change was 1.2 eV, against 2.1 for predicting none. HSE06's thermodynamic levels in two silicate glasses failed against redox potentials in melts: under 80% of pairs were in order, and changes were worse than predicting none. A melt compensates each charge and these cells don't, and the errors follow the defect's charge, by about 1 eV for each unit.", "definitions": "A level is the Fermi level at which two relaxed charges are equal in energy, whatever barrier lies between them. A vertical level keeps the atoms of its first charge, and has no attraction between electron and hole. Each method's edges are its own highest filled and lowest empty levels of the same cell with nothing added. They can be tail states, and they and the film's own traps can lie on the miscoordinated atoms that a fast quench leaves. U is the level at which a charge gains an electron less that at which it loses one. It is given only at sites where every carrier is on or beside the defect, and the spin on the Ba changes in both steps with no bond between anions made or broken, so its mean needn't be the difference of the mean levels. A carrier counts as spread if under about half of it lies in a sphere of 15 atoms' volume. So small a cell can't hold a shallow, hydrogen-like state. A state with no unpaired electron is spin-restricted. Each method has its own state of each charge, which is the lowest that it found, except that one with a spread carrier has to be 0.7 eV lower to count, and one with a carrier trapped elsewhere 0.5 eV. Charges that weren't tried can be lower, as the film itself can trap further carriers. A bond is any contact within 0.45 Å of the covalent radii's sum that no third atom bridges at over 80°. Formation energies have the Fermi level at the method's own valence edge, and exchange atoms with bcc Ba and Si. They leave out what the glass itself gained, where undoing the defect shows a gain. If the Ba held all the change, its formal valence would be the charge plus 4. An atom's spin or share is that in its Voronoi cell.", "charges_tried": ["0", "−1", "−2"], "site": "3 of 6", "place_angstrom": [2.05, 8.69, 4.9], "bonds_of_the_Si_that_was_there_in_r2scan": "N at 1.72, N at 1.77, N at 1.77, N at 1.81 Å", "the_host_cells_atoms_by_number_of_bonds_in_r2scan": {"N": {"2": 2, "3": 58, "4": 4}, "Si": {"4": 46, "5": 2}}, "structure_before_relaxing_made_from_the_r2scan_host": {"lattice_angstrom": [[10.363, -0.041, -0.136], [-0.044, 10.863, -0.003], [-0.137, -0.004, 10.615]], "positions_angstrom": {"N1": [3.04, 2.51, 8.43], "N2": [-0.09, 9.05, 1.24], "N3": [1.96, 9.87, 6.26], "N4": [-0.07, 11.38, 4.75], "N5": [0.28, 3.41, 8.57], "N6": [6.81, 1.57, 6.49], "N7": [0.49, 6.35, 8.91], "N8": [5.92, 7.85, 3.99], "N9": [4.31, 0.57, 6.84], "N10": [3.05, 3.86, 4.14], "N11": [4.93, 1.54, 4.39], "N12": [10.06, 4.34, 0.41], "N13": [9.51, 6.53, 1.94], "N14": [2.11, 1.58, 4.83], "N15": [7.26, 5.48, 0.38], "N16": [8.99, 7.84, 4.51], "N17": [4.69, 0.67, 9.92], "N18": [4.78, 9.0, 10.05], "N19": [0.64, 0.8, 7.42], "N20": [9.69, 5.72, 6.24], "N21": [2.15, 7.24, 5.91], "N22": [6.83, 2.34, 9.8], "N23": [4.6, 6.34, 0.4], "N24": [0.63, 3.12, 2.92], "N25": [9.13, 1.8, 0.97], "N26": [2.05, 4.66, 6.71], "N27": [8.69, 7.51, 9.84], "N28": [7.23, 5.23, 6.66], "N29": [8.1, 3.93, 2.38], "N30": [4.66, 8.51, 6.81], "N31": [4.69, 3.41, 6.43], "N32": [3.4, 6.92, 8.5], "N33": [0.88, 5.75, 4.14], "N34": [4.54, 5.79, 5.53], "N35": [4.69, 3.61, 0.44], "N36": [1.81, 2.39, 0.62], "N37": [10.05, 8.76, 7.19], "N38": [7.55, 8.2, 1.79], "N39": [2.55, 10.18, 0.77], "N40": [6.65, 3.65, 4.76], "N41": [8.69, -0.62, 2.88], "N42": [6.31, 1.79, 1.8], "N43": [3.6, 1.41, 2.37], "N44": [8.1, 1.71, 3.92], "N45": [7.56, 7.81, 6.54], "N46": [8.73, 0.95, 8.56], "N47": [0.87, 8.62, 3.64], "N48": [9.04, 2.95, 6.47], "N49": [3.75, 7.38, 2.89], "N50": [0.96, 0.48, 2.42], "N51": [7.62, 5.99, 4.08], "N52": [3.59, 9.48, 4.52], "N53": [2.67, 10.45, 8.66], "N54": [5.63, 10.14, 2.57], "N55": [8.56, 5.0, 8.76], "N56": [6.17, 7.05, 8.76], "N57": [2.23, 7.42, 0.35], "N58": [7.39, 10.55, 0.2], "N59": [5.56, 5.2, 2.7], "N60": [2.22, 4.71, 9.71], "N61": [8.18, 10.38, 5.86], "N62": [0.71, 9.08, 9.41], "N63": [2.53, 4.99, 1.76], "N64": [6.62, 9.94, 8.14], "Si65": [9.86, 1.98, 7.73], "Si66": [3.51, 10.14, 10.1], "Si67": [7.54, 6.21, 9.46], "Si68": [3.42, 2.16, 3.93], "Si69": [7.61, 0.29, 7.33], "Si70": [-0.07, 7.1, 3.56], "Si71": [3.61, 1.02, 8.36], "Si72": [1.25, 0.56, 5.87], "Si73": [4.93, 6.43, 3.76], "Si74": [6.28, 8.32, 7.52], "Si75": [5.98, 10.22, 9.72], "Si76": [1.0, 5.84, 5.91], "Si77": [5.22, 0.94, 2.8], "Si78": [3.81, 9.92, 6.21], "Si79": [7.52, 7.58, 3.44], "Si80": [8.7, 0.21, 4.36], "Si81": [7.75, 2.52, 5.39], "Si82": [1.98, 3.71, 8.28], "Si83": [2.07, 6.41, 9.5], "Si84": [8.74, 4.54, 7.14], "Si85": [10.15, 4.77, 9.37], "Si86": [2.92, 3.82, 0.46], "Si87": [9.01, 7.86, 0.9], "Si88": [2.27, 0.89, 1.43], "Si89": [0.0, 9.91, 2.71], "Si90": [6.99, 4.6, 3.44], "Si91": [5.61, 5.08, 0.93], "Si92": [0.8, 1.6, 3.7], "Si93": [5.21, 1.77, 6.05], "Si94": [1.71, 4.5, 3.22], "Si95": [7.26, 9.9, 1.81], "Si96": [1.07, 9.98, 7.97], "Si97": [3.63, 7.11, 6.8], "Si98": [0.2, 2.86, 1.2], "Si99": [5.88, 4.57, 6.0], "Si100": [3.42, 4.32, 5.73], "Si101": [7.94, 2.22, 2.23], "Si102": [5.66, 2.2, 0.15], "Si103": [3.22, 6.58, 1.46], "Si104": [8.75, 5.05, 1.27], "Si105": [8.83, 8.81, 6.04], "Si106": [4.71, 7.31, 9.63], "Si107": [1.38, 8.93, 0.37], "Si108": [10.0, 7.84, 8.69], "Si109": [8.15, 6.4, 5.68], "Si110": [8.03, 1.26, 10.16], "Si111": [4.7, 8.87, 3.36], "Ba112": [2.05, 8.69, 4.9]}}, "gap_in_hse06_ev": 4.19, "gap_in_r2scan_ev": 3.3, "levels": [{"charges": "0/−1", "above_valence_edge_in_hse06_ev": 3.77, "below_conduction_edge_in_hse06_ev": 0.41, "above_valence_edge_in_r2scan_ev": 3.14, "notes_on_hse06": ["Here the spin changes on the atoms beside the Ba, and hardly on the Ba itself."]}, {"charges": "−1/−2", "above_valence_edge_in_hse06_ev": 1.91, "below_conduction_edge_in_hse06_ev": 2.28, "above_valence_edge_in_r2scan_ev": 1.2, "notes_on_hse06": ["Here the spin changes on the atoms beside the Ba, and hardly on the Ba itself."]}, {"charges": "0/−2", "above_valence_edge_in_hse06_ev": 2.84, "below_conduction_edge_in_hse06_ev": 1.35, "above_valence_edge_in_r2scan_ev": 2.17}], "vertical_levels": [{"from_charge": "−1", "to_charge": "0", "above_valence_edge_in_hse06_ev": 1.75, "below_conduction_edge_in_hse06_ev": 2.44}, {"from_charge": "−1", "to_charge": "−2", "above_valence_edge_in_hse06_ev": 4.75, "below_conduction_edge_in_hse06_ev": -0.56, "notes_on_hse06": ["Here it lies within the conduction band."]}, {"from_charge": "−2", "to_charge": "−1", "above_valence_edge_in_hse06_ev": 0.69, "below_conduction_edge_in_hse06_ev": 3.49}], "states_in_hse06": [{"charge": "0", "unpaired_electrons": 0, "carriers": "on or beside the defect", "lowest_of_the_charges_tried_at_fermi_levels": "below 2.84 eV", "formation_energy_in_r2scan_ev": 1.89, "bonds_of_the_added_Ba": "N at 2.56, N at 2.61, N at 2.71, N at 2.74, N at 2.77, N at 3.05, N at 3.12, N at 3.28 Å", "new_bonds_between_anions": ["N16–N47 at 1.44 Å"], "other_minima": [{"uncorrected_energy_over_this_in_hse06_ev": 0.73, "unpaired_electrons": 0}], "unpaired_electrons_tried_in_either_method": [0, 2], "starts": {"HSE06": 2, "r²SCAN": 24}, "largest_force_ev_per_angstrom": 0.047, "relaxed_positions_of_atoms_that_moved_over_0.15_angstrom": {"N1": [3.14, 2.62, 8.57], "N3": [2.03, 9.93, 6.42], "N8": [6.07, 7.7, 3.98], "N12": [9.95, 4.02, 0.22], "N13": [9.48, 6.23, 1.58], "N15": [7.18, 5.39, 0.21], "N16": [8.76, 8.08, 4.75], "N21": [2.0, 7.13, 6.07], "N22": [6.96, 2.44, 10.06], "N25": [9.28, 1.42, 0.99], "N28": [7.22, 5.32, 6.54], "N29": [8.11, 3.78, 2.22], "N30": [4.51, 8.54, 6.93], "N32": [3.25, 7.07, 8.72], "N33": [0.83, 5.52, 4.09], "N34": [4.63, 5.66, 5.28], "N37": [10.0, 8.87, 7.31], "N41": [8.5, -0.45, 2.75], "N42": [6.29, 1.65, 1.86], "N45": [7.49, 7.88, 6.68], "N47": [-0.75, 7.9, 3.74], "N51": [8.09, 5.95, 3.89], "N52": [4.01, 9.75, 4.54], "N53": [2.62, 10.63, 8.83], "N57": [2.11, 7.36, 0.56], "N59": [5.73, 5.24, 2.64], "Si70": [-0.58, 6.24, 3.41], "Si77": [5.19, 0.8, 2.89], "Si79": [7.68, 7.65, 3.39], "Si83": [1.97, 6.41, 9.66], "Si89": [-0.55, 10.67, 1.84], "Si90": [7.14, 4.6, 3.34], "Si94": [1.75, 4.36, 3.19], "Si97": [3.22, 7.45, 7.09], "Si98": [0.29, 2.74, 1.17], "Si101": [7.88, 2.08, 2.29], "Si104": [8.63, 4.82, 0.97], "Si105": [8.73, 8.96, 6.26], "Si109": [8.16, 6.55, 5.71], "Si111": [4.87, 8.84, 3.51], "Ba112": [1.65, 8.79, 3.95]}}, {"charge": "−1", "unpaired_electrons": 1, "carriers": "on or beside the defect", "formation_energy_in_r2scan_ev": 5.03, "correction_included_in_hse06_ev": -0.07, "bonds_of_the_added_Ba": "N at 2.55, N at 2.59, N at 2.62, N at 2.64, N at 2.70, Si at 2.89, N at 3.12 Å", "new_bonds_between_anions": ["N16–N47 at 1.44 Å"], "atoms_with_most_spin": [{"atom": "Si89", "spin": 0.5, "from_the_added_atom_angstrom": 2.9, "bonds": "N at 1.71, N at 1.74, N at 1.76, Ba at 2.89 Å"}, {"atom": "Ba112", "spin": 0.12}], "other_minima": [{"uncorrected_energy_over_this_in_hse06_ev": -0.38, "unpaired_electrons": 1, "carriers": "some trapped elsewhere in the film"}, {"uncorrected_energy_over_this_in_hse06_ev": -0.08, "unpaired_electrons": 1, "carriers": "some trapped elsewhere in the film"}], "unpaired_electrons_tried_in_either_method": [1], "starts": {"HSE06": 4, "r²SCAN": 15}, "largest_force_ev_per_angstrom": 0.015, "relaxed_positions_of_atoms_that_moved_over_0.15_angstrom": {"N1": [3.15, 2.59, 8.56], "N3": [2.04, 9.92, 6.4], "N8": [6.1, 7.73, 3.99], "N12": [10.01, 4.09, 0.22], "N13": [9.47, 6.21, 1.62], "N15": [7.2, 5.37, 0.2], "N16": [8.79, 8.1, 4.77], "N21": [2.0, 7.08, 6.19], "N26": [2.06, 4.5, 6.64], "N28": [7.21, 5.34, 6.55], "N29": [8.11, 3.84, 2.25], "N30": [4.53, 8.55, 6.93], "N32": [3.3, 7.05, 8.74], "N33": [0.86, 5.55, 4.11], "N34": [4.63, 5.67, 5.27], "N37": [10.03, 8.86, 7.3], "N40": [6.76, 3.73, 4.68], "N41": [8.54, -0.55, 2.85], "N45": [7.51, 7.9, 6.68], "N47": [-0.73, 7.92, 3.76], "N51": [8.1, 5.99, 3.92], "N52": [4.04, 9.74, 4.54], "N53": [2.63, 10.59, 8.82], "N57": [2.17, 7.35, 0.52], "N59": [5.74, 5.25, 2.64], "N61": [8.15, 10.53, 5.94], "Si70": [-0.58, 6.24, 3.43], "Si79": [7.71, 7.69, 3.39], "Si83": [2.0, 6.39, 9.65], "Si89": [-0.21, 9.97, 2.61], "Si90": [7.15, 4.63, 3.36], "Si97": [3.27, 7.44, 7.13], "Si104": [8.66, 4.82, 0.98], "Si105": [8.74, 8.99, 6.27], "Si109": [8.17, 6.57, 5.73], "Si111": [4.93, 8.88, 3.49], "Ba112": [1.8, 8.52, 4.1]}}, {"charge": "−2", "unpaired_electrons": 0, "lowest_of_the_charges_tried_at_fermi_levels": "above 2.84 eV", "formation_energy_in_r2scan_ev": 6.22, "correction_included_in_hse06_ev": 0.3, "bonds_of_the_added_Ba": "N at 2.57, N at 2.64, N at 2.74, N at 2.75, N at 2.91, N at 3.11, N at 3.15, N at 3.16, N at 3.18, Si at 3.68 Å", "other_minima": [{"uncorrected_energy_over_this_in_hse06_ev": 0.12, "unpaired_electrons": 0}, {"uncorrected_energy_over_this_in_hse06_ev": 1.8, "unpaired_electrons": 0}], "unpaired_electrons_tried_in_either_method": [0], "starts": {"HSE06": 3, "r²SCAN": 11}, "largest_force_ev_per_angstrom": 0.01, "relaxed_positions_of_atoms_that_moved_over_0.15_angstrom": {"N1": [3.17, 2.65, 8.53], "N2": [-0.16, 9.32, 0.91], "N3": [2.03, 9.92, 6.42], "N5": [0.35, 3.43, 8.41], "N8": [6.22, 7.73, 3.98], "N12": [9.89, 3.79, 0.08], "N13": [9.42, 5.92, 1.35], "N15": [7.11, 5.3, 0.11], "N16": [8.92, 8.09, 4.88], "N21": [2.01, 7.13, 6.11], "N22": [6.96, 2.44, 10.11], "N25": [9.26, 1.38, 1.02], "N28": [7.27, 5.34, 6.48], "N29": [8.08, 3.69, 2.17], "N30": [4.51, 8.54, 6.96], "N32": [3.27, 7.03, 8.75], "N33": [0.86, 5.57, 4.05], "N34": [4.69, 5.67, 5.24], "N37": [9.95, 8.94, 7.41], "N40": [6.81, 3.72, 4.62], "N41": [8.52, -0.51, 2.75], "N42": [6.25, 1.62, 1.87], "N45": [7.52, 7.83, 6.81], "N47": [-0.59, 7.83, 2.83], "N49": [3.87, 7.35, 2.98], "N51": [8.24, 5.97, 3.84], "N52": [4.0, 9.73, 4.54], "N53": [2.59, 10.68, 8.83], "N57": [2.09, 7.37, 0.62], "N59": [5.8, 5.25, 2.62], "N62": [1.03, 8.86, 9.33], "Si70": [-0.52, 6.18, 3.13], "Si73": [5.13, 6.41, 3.72], "Si74": [6.15, 8.34, 7.6], "Si77": [5.18, 0.76, 2.9], "Si79": [8.02, 7.76, 3.38], "Si83": [1.96, 6.42, 9.7], "Si87": [9.14, 7.7, 1.02], "Si89": [-0.55, 10.67, 1.81], "Si90": [7.24, 4.64, 3.3], "Si94": [1.76, 4.36, 3.2], "Si95": [7.16, 9.76, 1.7], "Si97": [3.22, 7.45, 7.14], "Si98": [0.28, 2.68, 1.17], "Si99": [5.94, 4.6, 5.82], "Si101": [7.85, 2.02, 2.3], "Si104": [8.53, 4.59, 0.8], "Si105": [8.7, 8.93, 6.3], "Si109": [8.26, 6.61, 5.68], "Si111": [4.94, 8.82, 3.55], "Ba112": [1.51, 8.68, 4.04]}}]}